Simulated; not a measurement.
{"formula": "Ba3(BO3)Br3", "space_group": "P-1", "property": "Bader charges", "method": {"name": "r²SCAN+rVV10, with Bader's analysis of the density", "program": "our DFT code", "known_error": "In our tests on over 100 crystals, our DFT code's and VASP's mean charges of an element differed by 0.01 e in the median, and by about 0.3 e at most, in perchlorates, where our DFT code's match a calculation with all the electrons."}, "notes": ["A Bader charge is not an oxidation state: in a salt it's usually smaller, and in an alloy it also counts how the atoms share the space.", "Our own script averages the atoms' charges, and gives any maximum of the density on a bond between two like atoms of a non-metal or metalloid to those atoms.", "The remaining notes are on the crystal's structure and ground state.", "The gap in r²SCAN+rVV10 is typically 20 to 30% too narrow, by our tests."], "structure": {"cell": {"a": 9.222, "b": 9.263, "c": 12.924, "alpha": 92.62, "beta": 98.49, "gamma": 116.28}, "sites": [["Ba", "2i", 0.1195, 0.9732, 0.7498], ["Ba", "2i", 0.1398, 0.5044, 0.3936], ["Ba", "2i", 0.2218, 0.4504, 0.0757], ["Ba", "2i", 0.2547, 0.0741, 0.4791], ["Ba", "2i", 0.3271, 0.4882, 0.7343], ["Ba", "2i", 0.3412, 0.0141, 0.1432], ["B", "2i", 0.0766, 0.2566, 0.5515], ["B", "2i", 0.2368, 0.2408, 0.2418], ["O", "2i", 0.0159, 0.1771, 0.4503], ["O", "2i", 0.0774, 0.4032, 0.5768], ["O", "2i", 0.132, 0.311, 0.2395], ["O", "2i", 0.1488, 0.1947, 0.6267], ["O", "2i", 0.1975, 0.094, 0.2806], ["O", "2i", 0.3709, 0.3075, 0.1929], ["Br", "1a", 0, 0, 0], ["Br", "1h", 0.5, 0.5, 0.5], ["Br", "2i", 0.0235, 0.6545, 0.1608], ["Br", "2i", 0.2821, 0.7821, 0.9117], ["Br", "2i", 0.3636, 0.8113, 0.6083], ["Br", "2i", 0.3861, 0.2894, 0.9298], ["Br", "2i", 0.4493, 0.7624, 0.2907]], "relaxed_in": "r²SCAN+rVV10", "starting_structure": "a calculated one from the Materials Project"}, "values": {"mean_charges_e": {"Ba": 1.59, "B": 2.38, "O": -1.59, "Br": -0.8}, "mean_basin_volumes_Å3": {"Ba": 26.3, "B": 1.7, "O": 16.1, "Br": 37.9}}, "ground_state": {"method": "r²SCAN+rVV10", "program": "our DFT code", "energy_above_hull_meV_per_atom": 0, "magnetic_order": "none"}, "run_times": {"this_property": ["Our DFT code, r²SCAN+rVV10 single point with Bader charges (40 atoms, 48 k-points): 61 s on 16 vCPUs (AMD EPYC)."]}}